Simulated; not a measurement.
{"step": "Al(acac)(CH3)* → Al(acac)* + CH3*", "abbreviations": {"acac": "acetylacetonate, C5H7O2"}, "face": "θ-CuAl₂(001)", "about": "Part of a network of reactions for the thermal atomic layer deposition of CuAl2 on itself. The slab was cut from the crystal at rev-vdW-DF2's lattice (a = 6.044, c = 4.870 Å), and is 7.1 Å thick, with its lowest 55% of atoms held and Al outermost. In rev-vdW-DF2 it had the lowest surface energy of 29 endings of 9 low-index faces that aren't polar, each in its smallest cell, at chemical potentials midway between those of the film's equilibria with its two neighbouring solids. In rev-vdW-DF2's tests of this slab with Cl, CO and an adatom, a finer k-mesh than the energies' moved an energy of adsorption by up to 0.07 eV (5.8%), a wider cell (where the site was the same) by 0.02 eV (1.8%), and more held layers by 0.10 eV (8.0%), where the percentages are of those energies' mean size. The film is taken to be this form of the crystal, though it may grow in another, or be amorphous.", "method": "Plane-wave PAW DFT in our DFT code. rev-vdW-DF2 made the structures and vibrations, from starts that learned potentials proposed, and r²SCAN+rVV10, optB88-vdW and RPBE are single points on those structures. optB88-vdW is close kin to rev-vdW-DF2, so their agreement shows little, and RPBE has no dispersion, so it binds large fragments too weakly. A star marks what is adsorbed. Each fragment is alone in its cell on a clean face, where a film that grows is crowded and rough. Energies are electronic, with no zero-point energy unless they say so. The slab is Al64Cu24, with its lowest 48 atoms held, in a cell of 1.46 nm² by 27.5 Å, with a dipole correction. Its k-mesh is 3×3 for structures and 3×3 for energies, which are extrapolated from a Gaussian smearing of 0.2 eV. Each energy had a search for lower electronic states. rev-vdW-DF2's also tested for a magnet, and the other methods have spin only where it found one. Wavenumbers are with the slab held still, so by the reduced mass the stretch of a bond to one of its atoms is too low, by up to about half where that atom is much the lighter. Reactants and products are each at their lowest found, and apart, from runs that aren't among those timed here. Atoms count as bonded within 1.22 times the sum of their covalent radii plus 0.1 Å, and hollows of different stacking aren't told apart.", "search": "The learned potential PET-MAD began 18 scans and 40 guesses with the bonds half made, and refined the lowest, which it also tried at 24 other places. Another learned potential climbed from 32 copies of the lowest tops. DFT tried 1 of the lowest paths, and a lower one may exist. Moves between sites and conformers are taken to be faster than the step. One calculator jumped between all these structures, which is the likely cause of any warning on its trajectory's energy.", "known_errors": ["Against 15 barriers of small molecules on Ru, Rh, Ir and NiAl, derived from measurements (three are those of functionals that match molecular beams, one of them RPBE), the mean absolute error was 0.41 eV (46% of the mean size) in rev-vdW-DF2, 0.50 (55%) in r²SCAN+rVV10, 0.35 (39%) in optB88-vdW and 0.16 (18%) in RPBE. On average rev-vdW-DF2 put the 7 from the gas 0.56 eV (77%) too low, the 5 splittings on the surface 0.29 eV (31%) too low and the 3 recombinations 0.28 eV (22%) too high. In rev-vdW-DF2, 29 differences between them of over 0.2 eV (0.87 on average) were 58% off, and 86% had the right sign. So rev-vdW-DF2 missed our pass mark (0.2 eV and 25%, with differences under 50% off and 85% right in sign). RPBE met it. Trends between faces are barely tested. No measured case had a halogen, a precursor or a large ligand, or was on Mo or a silicide.", "In all 26 whole reactions that were checked against tabulated enthalpies (of metal halides, carbonyls and RuO₄), all four methods put the way from the gaseous precursor to the film too far uphill, by a mean 1.6 to 1.9 eV a molecule (47% to 57% of the mean size). Their spread doesn't show this error, and how it's shared among the steps is unknown.", "A random 162 steps were searched again on PET-MAD alone, about three times as hard and from another seed. In rev-vdW-DF2 its top was over 0.1 eV lower (about 14% of a typical barrier) in 24, and that much higher in 11. Only 10 of the lower ones were converged saddles that lead to the products, and those were at most 0.5 eV lower.", "As a test of the program alone, VASP made r²SCAN+rVV10 single points on the same structures for 1099 steps of smaller fragments without spin. Its barriers differed from our DFT code's by a mean 0.004 eV (0.6% of their mean size), and by at most 0.03."], "outcome": "The top is a saddle that was converged on DFT's forces, with a negative curvature along its mode. DFT relaxations from its two sides gave the structures before and after it. Those could stop at 0.05 eV/Å, so either may be a shelf and no true minimum.", "top_above_the_reactants_eV": {"r²SCAN+rVV10": 1.46, "optB88-vdW": 1.53, "RPBE": 1.11}, "reaction_energy_eV": {"rev-vdW-DF2": 0.79, "r²SCAN+rVV10": 0.96, "optB88-vdW": 0.73, "RPBE": 0.91, "range": "0.23 eV, 27% of their mean size (0.23 eV without RPBE)", "signs": "agree"}, "rates": {"about": "By transition-state theory, at kT/h over the highest in free energy of the top and the two sides, with no tunnelling, diffusion or count of equivalent paths. Where two fragments meet, a constant is per site, and is to be multiplied by both coverages. The adsorbate's atoms vibrate harmonically on a rigid slab, with imaginary modes and those under 50 cm⁻¹ raised to that, which understates the entropy of what is loosely bound.", "°C": [200, 300, 400], "forward": {"rev-vdW-DF2_zero_point_change_to_the_top_eV": -0.03, "rev-vdW-DF2_prefactor_over_the_top_at_300_°C_per_s": "5.2e+13", "log10_rate_constant_per_s": {"rev-vdW-DF2": [-1.1, 1.5, 3.4], "r²SCAN+rVV10": [-1.6, 1.1, 3.0], "optB88-vdW": [-2.4, 0.5, 2.5], "RPBE": [2.1, 4.2, 5.7], "range": [4.5, 3.7, 3.2], "range_without_RPBE": [1.3, 1.0, 0.9]}}, "backward": {"rev-vdW-DF2_zero_point_change_to_the_top_eV": 0.0, "rev-vdW-DF2_prefactor_over_the_top_at_300_°C_per_s": "1.4e+13", "log10_rate_constant_per_s": {"rev-vdW-DF2": [6.5, 7.7, 8.5], "r²SCAN+rVV10": [7.7, 8.7, 9.4], "optB88-vdW": [4.5, 6.0, 7.1], "RPBE": [10.9, 11.3, 11.6], "range": [6.4, 5.3, 4.5], "range_without_RPBE": [3.2, 2.7, 2.3]}}}, "in_rev-vdW-DF2": {"apart": {"Al(acac)(CH3)*": "Al to 3 Al; C to 1 Al; O to 1 Al (×2)", "Al(acac)*": "Al to 3 Al; C to 1 Al; O to 1 Al (×2)", "CH3*": "C to 1 Al"}, "along_the_path": {"before": {"eV_against_the_top_on_the_structures_mesh": -1.13, "parting_Al1–C2_Å": 1.96, "bonded": "Al to 4 Al and 1 Cu; O to 1 Al (×2); C to 1 Al"}, "top": {"eV_against_the_top_on_the_structures_mesh": 0.0, "parting_Al1–C2_Å": 2.59, "bonded": "Al to 4 Al and 1 Cu; C to 1 Al; O to 1 Al"}, "after": {"eV_against_the_top_on_the_structures_mesh": -0.04, "parting_Al1–C2_Å": 3.15, "bonded": "Al to 4 Al and 1 Cu; C to 1 Al; O to 1 Al"}}, "at_the_top": {"bonds_to_the_slab_Å": {"Al1–Cu(s)": [2.56], "Al1–Al(s)": [2.65, 2.74, 2.83, 2.98], "C2–Al(s)": [2.08], "O11–Al(s)": [1.96]}, "own_bonds_Å": {"C6–C10": 1.48, "Al1–O11": 1.96, "C10–O11": 1.34, "C10–C12": 1.39, "C12–C14": 1.4, "C14–C15": 1.49, "Al1–O19": 1.81, "C14–O19": 1.31}, "bader_charge_e": -0.61, "bader_charges_e": {"Al1": 1.47, "C2": -0.79, "C6": 0.01, "C10": 0.57, "O11": -1.44, "C12": -0.02, "C14": 0.69, "C15": 0.03, "O19": -1.32}, "work_function_eV": {"clean": 4.06, "with_it": 3.28}, "d_band_centre_of_the_bonded_atoms_when_clean_eV": -3.8, "largest_move_of_a_slab_atom_Å": 0.44, "wavenumbers_cm-1": "82i 45 54 68 110 115 127 135 141 152 175 193 229 245 271 295 365 400 422 470 485 547 575 602 650 664 795 903 930 988 991 1003 1007 1154 1165 1258 1317 1342 1352 1369 1391 1393 1396 1414 1415 1454 1527 2830 2893 2911 2940 2960 2987 3010 3042 3047 3113", "structure_Å": "Al1 0.00 0.00 1.65; C2 -1.34 -2.08 2.40; H3 -1.93 -1.25 2.83; H4 -0.52 -2.34 3.08; H5 -2.03 -2.95 2.42; C6 3.07 -2.53 3.20; H7 3.96 -2.16 2.65; H8 3.38 -2.82 4.22; H9 2.74 -3.43 2.65; C10 2.02 -1.50 3.21; O11 1.56 -1.12 2.01; C12 1.53 -0.91 4.37; H13 1.95 -1.26 5.31; C14 0.54 0.09 4.43; C15 0.11 0.69 5.73; H16 0.25 1.78 5.69; H17 -0.96 0.51 5.87; H18 0.67 0.28 6.58; O19 -0.06 0.56 3.37; Cu(s) 0.17 -0.33 -0.88; Al(s) 1.19 1.90 0.08; Al(s) 2.24 -1.29 0.17; Al(s) -2.04 0.81 0.17; Al(s) -1.00 -2.31 0.36"}}, "doubts": ["Some of these results are doubtful; see the notes after them."], "notes_on_the_results": {"doubts": ["Al(acac)* moves an atom of the slab by 0.81 Å, so it doesn't simply lie on the face as that was cut."]}, "run_times": ["a search for a fragment's poses with the learned potential PET-MAD (107 atoms): 413 s on 16 vCPUs (AMD EPYC).", "a search for a step's saddles with the learned potential PET-MAD (107 atoms): 1,621 s on 16 vCPUs (AMD EPYC).", "rev-vdW-DF2 search for a saddle and its ends in our DFT code, with the learned potential PET-MAD choosing the steps, 2 runs (107 atoms): 176 to 872 s each on 16 vCPUs (AMD EPYC).", "rev-vdW-DF2 relaxation of a slab in our DFT code (88 atoms): 45 s on 16 vCPUs (AMD EPYC).", "rev-vdW-DF2 single point on a slab in our DFT code, with a search for lower electronic states, 3 runs (88 to 107 atoms): 40 to 676 s each on 16 vCPUs (AMD EPYC).", "r²SCAN+rVV10 single point on a slab in our DFT code, with a search for lower electronic states, 2 runs (88 to 107 atoms): 124 to 208 s each on 16 vCPUs (AMD EPYC).", "optB88-vdW single point on a slab in our DFT code, with a search for lower electronic states, 2 runs (88 to 107 atoms): 56 to 74 s each on 16 vCPUs (AMD EPYC).", "RPBE single point on a slab in our DFT code, with a search for lower electronic states, 2 runs (88 to 107 atoms): 32 to 62 s each on 16 vCPUs (AMD EPYC).", "searches for saddles and their ends with a learned potential, and not DFT (107 atoms): 39 s on one shared H100.", "rev-vdW-DF2 force constants of an adsorbate by finite differences in our DFT code, 4 runs (107 atoms): 880 to 1,138 s each on 16 vCPUs (AMD EPYC)."]}